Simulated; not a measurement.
{"formula": "SmNi2As2", "space_group": "I4/mmm", "property": "orbital make-up of the electronic states", "method": {"name": "r²SCAN, with Löwdin's projections of the states", "program": "our DFT code", "known_error": "In our tests on 61 crystals, our DFT code and VASP agreed within 0.05 eV on a centre and 1 point on a share nine times in ten, but another choice of orbitals often changes a share by 10 to 60% of itself, and typically moves a centre by 0.1 eV, or by 0.3 for an early metal's d and 0.7 for a metal's p."}, "notes": ["Our DFT code projects the states on free atoms' orbitals, made orthogonal by Löwdin's method, and our own script averages over energy, so counts and shares are approximate.", "A shell's centre is the mean energy of the middle 80% of its filled states, over all its element's atoms, and its marks are the means around their 10% and 90% points. Its count includes its share of the bonds, so a formally empty shell has one too.", "Energies are from the Fermi level, and states are counted down to −12 eV, or −17 for Sm 5d, As 4s and As 4p. A shell may have gaps between its marks, so its centre is a mean and needn't be a level. Weight in a distant band can pull a mark far out, and the centre too.", "Densities of states are of both spins, and are converged to about 5%, except beside narrow peaks and in dips. Those at the Fermi level are averaged over about 0.1 eV, so beside a steep edge they take in its tail.", "The rest of the states lies in shells that aren't named, such as most elements' outer s, or in no orbital, as between the atoms. Most metals' empty p shells aren't projected on, so their neighbours' counts and shares take in part of that weight.", "The d shell of Sm is wide enough to take in part of the neighbours' states, so its weight in the filled states and at the Fermi level can be too high.", "The remaining notes are on the crystal's structure and ground state.", "A real form can lie above another if it is made at high pressure or temperature. DFT can also misrank two forms, as r²SCAN puts rutile above anatase, and hcp Co above bcc.", "Sm is calculated as trivalent, with its 4f electrons held in the core, so their moment and levels are left out. Its PAW file is pslibrary's, regenerated with an added f projector that was set by agreement with VASP."], "caution": "The crystal's structure or ground state is in some doubt; see the notes after the results.", "values": {"filled_shells": {"Sm 5d": {"electrons_per_atom": 2.3, "centre_eV": -3.19, "lower_mark_eV": null, "upper_mark_eV": -0.5}, "Ni 3d": {"electrons_per_atom": 8.9, "centre_eV": -2.18, "lower_mark_eV": -4.1, "upper_mark_eV": -0.8}, "As 4s": {"electrons_per_atom": 1.6, "centre_eV": -12.43, "lower_mark_eV": -13.6, "upper_mark_eV": -8.0}, "As 4p": {"electrons_per_atom": 3.7, "centre_eV": -4.79, "lower_mark_eV": -6.8, "upper_mark_eV": -1.9}}, "states_at_the_fermi_level_per_eV_per_atom": 0.35, "mean_states_per_eV_per_atom_in_ranges_from_the_fermi_level": {"−1.5 to 0 eV": 0.75, "−0.3 to 0 eV": 0.39, "0 to 0.3 eV": 0.32, "0 to 1.5 eV": 0.36}, "shares_at_the_fermi_level_percent": {"Ni 3d": 48, "As 4p": 23, "Sm 5d": 21, "As 4s": 3, "the rest": 6}, "states_at_the_fermi_level_per_eV_per_atom_of_its_element": {"Sm 5d": 0.36, "Ni 3d": 0.41, "As 4s": 0.024, "As 4p": 0.2}}, "structure": {"cell": {"a": 4.052, "c": 9.911}, "sites": [["Sm", "2a", 0, 0, 0], ["Ni", "4d", 0, 0.5, 0.25], ["As", "4e", 0, 0, 0.3683]], "relaxed_in": "r²SCAN", "starting_structure": "a calculated one from the Materials Project"}, "ground_state": {"method": "r²SCAN", "program": "our DFT code", "energy_above_hull_meV_per_atom": 30, "magnetic_order_without_4f_moments": "none"}, "notes_on_the_results": {"notes": ["Part of Sm 5d lies far down, among the s bands, which pull its lower mark down to −9.7 eV, so that isn't given as a value.", "Within 1.5 eV of the Fermi level the density of states, per eV and atom and averaged over about 0.1 eV, is highest (1.74) at −0.80 eV. It stays above half of that from −0.97 to −0.63 eV. Within 1.5 eV of the Fermi level it is lowest (0.26) at +1.40 eV.", "The remaining notes are on the crystal's structure and ground state.", "Another structure of this formula, one from the Materials Project in space group P4/nmm, lies 24 meV per atom below the crystal."]}, "run_times": {"this_property": ["Our DFT code, r²SCAN single point with density of states (5 atoms, 10×10×10 k-mesh, 18×18×18 k-mesh for the density of states): 63 s on 4 vCPUs (Intel Xeon)."]}}